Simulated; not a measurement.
{"formula": "Sr2Ga2F10·H2O", "space_group": "Cmce", "property": "effective masses", "method": {"name": "r²SCAN without spin–orbit coupling or phonons, as the bare bands' conductivity masses, averaged over each edge's carriers at 300 K", "program": "The DFT code and BoltzTraP2 26.3.1", "known_error": "We have no test on bands as narrow as its holes', whose masses depend strongly on the functional, and whose real carriers often hop as small polarons, while in our tests the electrons' masses of 12 semiconductors were 8% off HSE06's."}, "notes": ["A carrier's mass is the harmonic mean over directions.", "The distance to the next band is the least at one k-point, among the states within 0.1 eV of the edge.", "A density-of-states mass gives the effective density of states at 300 K, and can lie under the conductivity mass where a band isn't parabolic.", "The remaining notes are on the crystal's structure and ground state.", "The gap of a halide in r²SCAN is typically 25 to 35% too narrow, by our tests."], "values": {"electron_mass_mₑ": 0.6, "electron_masses_by_direction_mₑ": {"along a": 0.53, "along c": 0.62, "along b": 0.66}, "electron_density_of_states_mass_mₑ": 0.59, "effective_density_of_conduction_states_at_300_K_per_cm3": 1.1e+19, "conduction_bottom_at": "Γ", "distance_to_the_next_conduction_band_eV": 0.89, "hole_mass_mₑ": 12, "hole_masses_by_direction_mₑ": {"along c": 6.8, "along b": 16, "along a": 22}, "hole_density_of_states_mass_mₑ": 7.0, "effective_density_of_valence_states_at_300_K_per_cm3": 4.7e+20, "valence_top_at": "Γ", "distance_to_the_next_valence_band_eV": 0.0}, "structure": {"cell": {"a": 7.782, "b": 19.568, "c": 10.713}, "sites": [["Sr", "8e", 0.25, 0.22, 0.25], ["Sr", "8f", 0, 0.1186, 0.5468], ["Ga", "8e", 0.25, 0.0341, 0.25], ["Ga", "8f", 0, 0.182, 0.9356], ["O", "8f", 0, 0.0843, 0.9545], ["H", "16g", 0.1031, 0.0608, 0.9229], ["F", "8f", 0, 0.0295, 0.2134], ["F", "8f", 0, 0.1797, 0.7546], ["F", "8f", 0, 0.1995, 0.1084], ["F", "8f", 0, 0.2198, 0.4003], ["F", "16g", 0.2024, 0.1038, 0.3643], ["F", "16g", 0.2131, 0.0332, 0.6277], ["F", "16g", 0.2385, 0.1876, 0.9229]], "relaxed_in": "r²SCAN", "starting_structure": "a measured one from the Crystallography Open Database"}, "ground_state": {"method": "r²SCAN", "program": "dft", "energy_above_hull_meV_per_atom": 0, "magnetic_order": "none"}, "run_times": {"this_property": ["r²SCAN single point with band energies, 5 runs (68 atoms, 3×3×3 k-mesh): from 29 s (bands at 23 k-points) to 2.8 min (bands at 320 k-points) on 16 vCPUs (AMD EPYC), summing to 8.1 min.", "BoltzTraP2, band interpolation and Boltzmann transport (68 atoms, 12 bands, 197 irreducible k-points): 4 s on 4 vCPUs (AMD EPYC).", "Together these used 2.2 vCPU-hours."]}}